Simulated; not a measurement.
{"formula": "TlAgBaF6", "space_group": "P312", "property": "orbital make-up of the electronic states", "method": {"name": "r²SCAN, with Löwdin's projections of the states", "program": "our DFT code", "known_error": "In our tests on 61 crystals, our DFT code and VASP agreed within 0.05 eV on a centre and 1 point on a share nine times in ten, but another choice of orbitals often changes a share by 10 to 60% of itself, and typically moves a centre by 0.1 eV, or by 0.3 for an early metal's d and 0.7 for a metal's p."}, "notes": ["Our DFT code projects the states on free atoms' orbitals, made orthogonal by Löwdin's method, and our own script averages over energy, so counts and shares are approximate.", "A shell's centre is the mean energy of the middle 80% of its filled states, over all its element's atoms, and its marks are the means around their 10% and 90% points. Its count includes its share of the bonds, so a formally empty shell has one too.", "What a shell has below the lowest energy that is counted, as in the 2s bands of N, O and F, is left out, so its count can be short.", "Energies are from the valence-band top, and states are counted down to −12 eV, or −17 for Tl 6s and Ba 5p. A shell may have gaps between its marks, so its centre is a mean and needn't be a level. Weight in a distant band can pull a mark far out, and the centre too.", "The shares of the highest filled and the lowest empty state are means over any states that are degenerate with them. Those within 0.3 eV can differ, since a flatter band nearby can outweigh that state.", "The empty d shell of Ba is projected on for the shares, and not for the counts.", "The d shell of Ba is wide enough to take in part of the neighbours' states, so its weight in the filled states can be too high.", "These states are calculated without spin–orbit coupling, which would split Ba 5p and Tl 6p.", "The remaining notes are on the crystal's structure and ground state.", "r²SCAN puts Cu's and Ag's filled d levels too high, so such a compound's gap is typically 1 to 2 eV too narrow, and can close."], "caution": "Some of these results are doubtful; see the notes after them.", "values": {"filled_shells": {"Tl 6s": {"electrons_per_atom": 0.6, "centre_eV": -6.48, "lower_mark_eV": -6.6, "upper_mark_eV": -6.4}, "Tl 6p": {"electrons_per_atom": 0.5, "centre_eV": -4.47, "lower_mark_eV": -4.7, "upper_mark_eV": -3.6}, "Ag 4d": {"electrons_per_atom": 10.0, "centre_eV": -0.6, "lower_mark_eV": -2.3, "upper_mark_eV": 0.0}, "Ba 5p": {"electrons_per_atom": 5.9, "centre_eV": -10.84, "lower_mark_eV": -11.0, "upper_mark_eV": -9.4}, "F 2p": {"electrons_per_atom": 5.7, "centre_eV": -3.53, "lower_mark_eV": -5.0, "upper_mark_eV": -2.6}}, "shares_within_0.3_eV_of_the_valence_band_top_percent": {"Ag 4d": 81, "F 2p": 17, "the rest": 1}, "shares_within_0.3_eV_of_the_conduction_band_bottom_percent": {"Tl 6s": 34, "F 2p": 22, "the rest": 42}, "shares_of_the_highest_filled_state_percent": {"Ag 4d": 80, "F 2p": 19, "the rest": 1}, "shares_of_the_lowest_empty_state_percent": {"Tl 6s": 31, "F 2p": 20, "the rest": 49}}, "structure": {"cell": {"a": 6.034, "c": 5.486}, "sites": [["Tl", "1a", 0, 0, 0], ["Ag", "1c", "1/3", "2/3", 0], ["Ba", "1f", "2/3", "1/3", 0.5], ["F", "6l", 0.2998, 0.0013, 0.779]], "relaxed_in": "r²SCAN", "starting_structure": "a calculated one from the Alexandria database"}, "ground_state": {"method": "r²SCAN", "program": "our DFT code", "energy_above_hull_meV_per_atom": 78, "magnetic_order": "none"}, "notes_on_the_results": {"notes": ["The highest energy at which Ba 5p holds most of the states is −10.77 eV, and the next band begins 0.25 eV above that.", "The rest of the states lies in shells that aren't named, such as most elements' outer s, or in no orbital, as between the atoms. At the conduction-band bottom it is so large that the named shells are a poor description. Most metals' empty p shells aren't projected on, so their neighbours' counts and shares take in part of that weight."]}, "run_times": {"this_property": ["Our DFT code, r²SCAN single point with density of states, 2 runs (9 atoms, 5×5×5 k-mesh, 1,210-point k-mesh for the density of states): 14 to 21 s each on 16 vCPUs (Intel Xeon).", "Of these, the runs added for the analysis of the shells (methods run: r²SCAN) used 3.7 vCPU-minutes.", "Of these, the runs added for the analysis of the band edges (methods run: r²SCAN) used 5.6 vCPU-minutes.", "A calculation may also rest on runs that weren't added for it."]}}